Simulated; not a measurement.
{"formula": "ReSi", "space_group": "P2_13", "property": "relaxed structure and ground state", "method": {"name": "vdW-DF-cx", "program": "VASP 6.6.1", "in_general": "The crystal is relaxed with density functional theory in VASP, a plane-wave PAW code, using vdW-DF-cx, a nonlocal van der Waals functional, with spin. DFT starts from a learned potential's guess (PET-MAD or PET-OMat) where that lies near the starting structure, and from the starting structure too where the guess goes far. A few collinear magnetic orders are tried wherever a moment survives, and the relaxation keeps the starting symmetry unless such an order lowers it. All this is at 0 K, for perfectly ordered crystals, without zero-point energy, spin–orbit coupling or a Hubbard U. VASP gives the energies, forces and stresses, and our own optimiser moves the atoms and the cell, with the stress corrected for the finite cutoff."}, "structure": {"cell": {"a": 4.772}, "sites": [["Re", "4a", 0.1148, 0.1148, 0.1148], ["Si", "4a", 0.4052, 0.4052, 0.4052]], "relaxed_in": "vdW-DF-cx", "starting_structure": "a measured one from the Crystallography Open Database", "before_relaxation": {"space_group": "P2_13", "cell": {"a": 4.775}, "sites": [["Re", "4a", 0.11, 0.11, 0.11], ["Si", "4a", 0.41, 0.41, 0.41]]}}, "values": {"volume_Å3_per_atom": 13.58, "density_g_per_cm3": 13.1, "formation_energy_eV_per_atom": -0.303, "band_gap_eV": 0.0, "magnetic_order": "none"}, "measured": ["Measured at an unlisted temperature: a = 4.775 Å (McNees and Searcy, Journal of the American Chemical Society 77, 5290, 1955; COD 4124670). The relaxed volume is 0.2% smaller. In the measured cell, the relaxed fractional coordinates put every atom within 0.04 Å of its measured place."], "notes_on_the_results": {"notes": ["Relaxed ReSi: space group P2_13, 8 atoms in the primitive cell, 13.58 Å³ per atom, 13.10 g/cm³", "Neighbours: Re has 7 Si (1 at 2.40, 3 at 2.50 and 3 at 2.68 Å) and 6 Re at 2.93 Å. Si has 7 Re (1 at 2.40, 3 at 2.50 and 3 at 2.68 Å). The shortest Si–Si distance is 2.95 Å.", "Formation energy: −0.303 eV per atom, from hcp Re (space group P6_3/mmc) and Si (space group Fd-3m).", "Magnetism: no moments. No lower state came from starting with parallel spins.", "Band gap (vdW-DF-cx): none, so it is a metal. The density of states at the Fermi level, averaged over about 0.1 eV, is 0.66 per eV per atom."]}, "run_times": {"this_calculation": ["VASP, vdW-DF-cx single point, 4 runs (8 atoms): from 23 s (54 k-points, spin-polarised, light settings) to 51 s (250 k-points, light settings) on 16 vCPUs (AMD EPYC), summing to 2.6 min.", "The learned potential PET-OMat, finite-difference Hessian to precondition DFT's relaxation (8 atoms): 10 s on 4 vCPUs (Intel Xeon).", "VASP, vdW-DF-cx relaxation (8 atoms, 250 k-points, 3 steps): 87 s on 16 vCPUs (AMD EPYC).", "VASP, vdW-DF-cx single point with band energies (8 atoms, 432 k-points, bands at 69 k-points): 1.9 min on 16 vCPUs (AMD EPYC).", "Together these used 97 vCPU-minutes."]}}